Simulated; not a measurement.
{"formula": "BaP3", "space_group": "C2/m", "property": "Seebeck coefficient against doping and temperature", "of": {"carriers": "electrons"}, "method": {"name": "Boltzmann equation at a constant relaxation time, on HSE06's bands with spin–orbit coupling, as our own script fitted them to its levels and r²SCAN's", "program": "The DFT code and BoltzTraP2 26.3.1", "known_error": "In our tests on 16 doped crystals with gaps under 1 eV in r²SCAN, it missed 66 measured coefficients by 20 μV/K in the median, and nine in ten by under 70."}, "notes": ["BoltzTraP2 interpolated the bands from 533 k-points that symmetry leaves distinct, and misses further points near the edges by about 2 meV.", "Each mass is that of one parabolic band with as many electrons and the same conductivity or Seebeck coefficient. Those are of the electrons alone, and count the undoped crystal's own among them.", "The values without an axis are for grains of all orientations side by side. In so low a symmetry the axes are the conductivity's principal ones, which are found anew at each doping and temperature.", "While one sign of carrier conducts, the coefficient depends on how the relaxation time changes with energy, and not on its length. The second set of values has scattering in proportion to the density of states, which in doped crystals missed measurements by more, nearly always falling short, and sometimes had the wrong sign.", "The highest power factor is sought among the dopings of 10¹⁷ to 10²¹ per cm³ that give the coefficient the carriers' own sign, and leave the Fermi level within 0.5 eV of the gap.", "Doping only moves the Fermi level in the static crystal's bands, which is crude at 10²¹ per cm³. Phonon drag and polarons are left out, and whether the crystal can be so doped or so heated isn't calculated."], "caution": "Some of these results are doubtful; see the notes after them.", "structure": {"cell": {"a": 11.673, "b": 7.664, "c": 4.764, "beta": 112.63}, "sites": [["Ba", "4i", 0.1729, 0, 0.3139], ["P", "4i", 0.4079, 0, 0.0194], ["P", "8j", 0.0839, 0.2669, 0.7095]], "relaxed_in": "r²SCAN+rVV10", "starting_structure": "a calculated one from the Materials Project"}, "values": {"net_doping_per_cm3": [1e+18, 1e+19, 1e+20, 1e+21], "seebeck_coefficient_microvolt_per_K": {"300 K": [-448, -253, -83, null], "600 K": [-527, -330, -144, null], "900 K": [-566, -377, -187, null]}, "seebeck_coefficient_with_scattering_by_density_of_states_microvolt_per_K": {"300 K": [-414, -223, -64, null], "600 K": [-494, -298, -114, null], "900 K": [-535, -340, -150, null]}, "seebeck_coefficient_by_axis_microvolt_per_K": {"best conducting": {"300 K": [-450, -254, -83, null], "600 K": [-527, -330, -143, null], "900 K": [-566, -377, -187, null]}, "second": {"300 K": [-446, -251, -82, null], "600 K": [-524, -327, -142, null], "900 K": [-564, -374, -185, null]}, "third": {"300 K": [-446, -252, -88, null], "600 K": [-531, -334, -150, null], "900 K": [-570, -383, -192, null]}}, "conductivity_over_relaxation_time_1e18_per_ohm_m_s": {"300 K": [0.061, 0.61, 5.9, null], "600 K": [0.059, 0.59, 5.8, null], "900 K": [0.059, 0.57, 5.6, null]}, "conductivity_over_relaxation_time_by_axis_1e18_per_ohm_m_s": {"best conducting": {"300 K": [0.1, 1.0, 10, null], "600 K": [0.1, 1.0, 9.9, null], "900 K": [0.1, 0.98, 9.6, null]}, "second": {"300 K": [0.055, 0.54, 5.2, null], "600 K": [0.052, 0.52, 5.0, null], "900 K": [0.051, 0.5, 4.8, null]}, "third": {"300 K": [0.025, 0.25, 2.5, null], "600 K": [0.025, 0.25, 2.5, null], "900 K": [0.025, 0.25, 2.5, null]}}, "undoped_seebeck_coefficient_microvolt_per_K": {"600 K": -420, "900 K": -344}, "undoped_seebeck_coefficient_with_scattering_by_density_of_states_microvolt_per_K": {"600 K": -906, "900 K": -652}, "undoped_seebeck_coefficient_by_axis_microvolt_per_K": {"best conducting": {"600 K": -347, "900 K": -337}, "second": {"600 K": -587, "900 K": -394}, "third": {"600 K": -411, "900 K": -282}}, "undoped_conductivity_over_relaxation_time_1e18_per_ohm_m_s": {"600 K": 0.00012, "900 K": 0.0092}, "undoped_conductivity_over_relaxation_time_by_axis_1e18_per_ohm_m_s": {"best conducting": {"600 K": 0.00021, "900 K": 0.016}, "second": {"600 K": 9.3e-05, "900 K": 0.0076}, "third": {"600 K": 4.9e-05, "900 K": 0.0041}}, "undoped_carriers_of_each_sign_per_cm3": {"600 K": 1400000000000000.0, "900 K": 1.2e+17}, "fermi_level_above_the_conduction_band_bottom_eV": {"300 K": [-0.07, -0.01, 0.1, null], "600 K": [-0.2, -0.07, 0.09, null], "900 K": [-0.34, -0.16, 0.06, null]}, "conductivity_mass_in_electron_masses": {"300 K": [0.46, 0.46, 0.48, null], "600 K": [0.48, 0.48, 0.49, null], "900 K": [0.49, 0.49, 0.5, null]}, "seebeck_mass_in_electron_masses": {"300 K": [0.7, 0.7, 0.63, null], "600 K": [0.65, 0.64, 0.62, null], "900 K": [0.63, 0.62, 0.61, null]}, "highest_power_factor_over_relaxation_time_1e10_W_per_m_K2_s": {"300 K": 4.9, "600 K": 12, "900 K": 21}, "doping_at_that_power_factor_per_cm3": {"300 K": 3e+19, "600 K": 1e+20, "900 K": 2e+20}, "seebeck_coefficient_at_that_power_factor_microvolt_per_K": {"300 K": -155, "600 K": -146, "900 K": -144}, "gap_of_these_bands_eV": 1.16}, "ground_state": {"method": "r²SCAN+rVV10", "program": "dft", "energy_above_hull_meV_per_atom": 0, "magnetic_order": "none"}, "notes_on_the_results": {"notes": ["The bands are r²SCAN's, corrected by a fit to HSE06's own levels at 62 k-points. Near the edges the fit misses a point that is left out of it by about 3 meV, on average.", "The bands have a gap of 1.16 eV, against a gap of 0.79 eV in r²SCAN with spin–orbit coupling.", "Within 0.3 eV of their bottom, the conduction bands have minima at a point near k = (0.2, 0, −0.04) (2 valleys). Here k is in the reciprocal axes of the conventional cell. Valleys with a barrier of under 15 meV between them count as one.", "The undoped values hang on the gap, and the coefficient above all on the assumption that electrons and holes have the same relaxation time. At 600 K they hold only for a perfect crystal, since a real one's defects can outnumber so few carriers. At 600 K the coefficient can be tens of μV/K off, since the sums count no state over 18 kT from the Fermi level. At 300 K the gap is too wide for the sums to give them.", "A null Seebeck coefficient at one doping is where the Fermi level would lie over 0.5 eV beyond the gap, which wasn't calculated.", "The remaining notes are on the crystal's structure and ground state.", "At its size, the gap in r²SCAN+rVV10 is typically 20 to 40% too narrow, by our tests, and can be under half the real one."]}, "run_times": {"this_property": ["r²SCAN single point, 2 runs (8 atoms): 3 s (45 k-points) and 5 s (192 k-points) on 4 vCPUs (AMD EPYC).", "r²SCAN single point with band energies (8 atoms, 120 k-points, bands at 188 k-points): 5 s on 16 vCPUs (AMD EPYC).", "r²SCAN single point with band energies, 3 runs (8 atoms, 120 k-points): from 4 s (bands at 17 k-points) to 5 s (bands at 15 k-points) on 4 vCPUs (AMD EPYC), summing to 14 s.", "r²SCAN+SOC single point with band energies, 8 runs (8 atoms, 96 k-points): from 8 s (bands at 14 k-points) to 24 s (bands at 129 k-points) on 16 vCPUs (AMD EPYC), summing to 2.2 min.", "Gaussian-process model of a hybrid's correction to the bands, 3 runs: 1 to 2 s each on 4 vCPUs (Intel Xeon), summing to 5 s.", "HSE06+SOC single point with band energies, 2 runs (8 atoms, 36 k-points, light settings): 84 s (bands at 28 k-points) and 87 s (bands at 20 k-points) on 16 vCPUs (AMD EPYC).", "BoltzTraP2, band interpolation and Boltzmann transport (8 atoms, 6 bands, 533 irreducible k-points): 5 s on 4 vCPUs (Intel Xeon).", "BoltzTraP2, band interpolation and search for valleys (8 atoms, 6 bands, 533 irreducible k-points): 4 s on 4 vCPUs (Intel Xeon).", "Together these used 84 vCPU-minutes."]}}